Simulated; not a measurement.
{"formula": "CaAs2", "space_group": "Pnma", "property": "relaxed structure and formation energy", "method": {"name": "r²SCAN", "program": "dft", "known_error": "On compounds other than oxides and halides in our tests, it missed measured formation enthalpies by 0.06 eV per atom and volumes by 1.6% on average. Its competing phases and elements may have used any of our builds. Put on one zero, their energies agreed within 0.13 meV per atom in nine of ten, but about one magnetic run in fifty ended in another state."}, "notes": ["The hull is built from a list of measured and predicted phases of these elements, in the same method. Most of those were relaxed by a learned potential and then loosely by DFT, which in a few left the potential's cell as it was.", "A label such as As1 counts that element's sites, in the structure's order.", "The formation energy is relative to fcc Ca and black As (not its usual form)."], "caution": "Some of these results are doubtful; see the notes after them.", "values": {"formation_energy_eV_per_atom": -0.859, "energy_above_hull_meV_per_atom": 21, "cohesive_energy_eV_per_atom": 3.47, "band_gap_eV": 0.0, "states_at_fermi_level_per_eV_per_atom": 0.07, "unenhanced_sommerfeld_coefficient_mJ_per_K2_per_mol_of_atoms": 0.17, "density_g_per_cm3": 4.54, "volume_Å3_per_atom": 23.14, "magnetic_order": "none", "dimensions_of_bonding": 3, "is_polar": false, "nearest_neighbours_Å": {"As–As": 2.51, "Ca–As": 3.07}, "neighbours": {"Ca": "9 As at 3.07 to 3.14 Å", "As1": "2 As at 2.51 Å (97° apart) and 4 Ca (1 at 3.10, 2 at 3.13 and 1 at 3.14 Å)", "As2": "2 As at 2.51 Å (97° apart) and 5 Ca (2 at 3.07, 1 at 3.11 and 2 at 3.13 Å)"}, "shortest_distances_of_other_pairs_Å": {"Ca–Ca": 3.75}, "lowest_mixture_of_other_formulas": [{"formula": "CaAs3", "space_group": "P-1", "share_of_atoms": 0.667, "formation_energy_eV_per_atom": -0.675, "structure_is_from": "the Materials Project"}, {"formula": "CaAs", "space_group": "P-62m", "share_of_atoms": 0.333, "formation_energy_eV_per_atom": -1.288, "structure_is_from": "the Materials Project"}], "energy_above_that_mixture_meV_per_atom": 21}, "structure": {"cell": {"a": 6.981, "b": 3.752, "c": 10.6}, "sites": [["Ca", "4c", 0.194, 0.25, 0.1219], ["As", "4c", 0.1407, 0.25, 0.4124], ["As", "4c", 0.1571, 0.25, 0.8293]], "relaxed_in": "r²SCAN", "before_relaxation": {"source": "a calculated one from the Alexandria database", "space_group": "Pnma", "cell": {"a": 6.947, "b": 3.823, "c": 10.58}, "sites": [["Ca", "4c", 0.1852, 0.25, 0.1215], ["As", "4c", 0.1325, 0.25, 0.414], ["As", "4c", 0.1635, 0.25, 0.8285]]}}, "notes_on_the_results": {"notes": ["DFT reaches this structure both by itself and after a learned potential has taken the relaxation's first steps. No distortion of lower symmetry was looked for, except any that an order of spins or orbitals brings, so the crystal may be unstable against one.", "The states at the Fermi level are averaged over about 0.1 eV. Its bands overlap so little that this average may be what gives it most of them, so they and the Sommerfeld coefficient are only rough.", "Through its 9 As, Ca shares faces with 4 Ca, edges with 8 Ca, and corners with 4 Ca.", "Another structure of this formula, one built by analogy with a form of CaSb₂, in space group P2_1/m, lies 1 meV per atom above the crystal, which counts as a tie, and has nearly the same volume.", "No moments survive from a start with parallel spins.", "It has no gap, as the valence and conduction bands overlap, by at least 0.19 eV.", "Its bands, in r²SCAN, touch or overlap only slightly, and that functional can close a real gap."]}, "run_times": {"relaxation_and_ground_state": ["The learned potential PET-MAD, first guess at the structure, which DFT may not use (12 atoms): 16 s on 4 vCPUs (AMD EPYC).", "r²SCAN single point, 4 runs (12 atoms): from 14 s (36 k-points, spin-polarised) to 30 s (120 k-points, spin-polarised, light settings) on 4 vCPUs (AMD EPYC), summing to 77 s.", "r²SCAN single point (12 atoms, 336 k-points): 12 s on 16 vCPUs (AMD EPYC).", "r²SCAN relaxation (12 atoms, 144 k-points, 9 steps): 20 s on 16 vCPUs (AMD EPYC).", "r²SCAN relaxation (12 atoms, 60 k-points, 5 steps): 19 s on 4 vCPUs (AMD EPYC).", "r²SCAN single point with band energies, 2 runs (12 atoms, 162 k-points): 24 s (bands at 167 k-points) and 56 s (bands at 488 k-points) on 16 vCPUs.", "r²SCAN single point with band energies, 2 runs (12 atoms, 162 k-points): 19 s (bands at 7 k-points) and 20 s (bands at 14 k-points) on 4 vCPUs (AMD EPYC).", "Together these used 40 vCPU-minutes."]}}